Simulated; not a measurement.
{"formula": "SrCa3GeSi3", "space_group": "Pmm2", "property": "band gap", "method": {"name": "HSE06, without phonons or spin–orbit coupling", "program": "dft", "known_error": "In our tests HSE06 closed several narrow gaps, of up to 0.3 eV, and an optical one of 0.75 eV. A zero can also be false where the real crystal has a lower symmetry."}, "structure": {"cell": {"a": 3.964, "b": 4.612, "c": 10.931}, "sites": [["Sr", "1a", 0, 0, 0], ["Ca", "1b", 0, 0.5, 0.4981], ["Ca", "1c", 0.5, 0, 0.7168], ["Ca", "1d", 0.5, 0.5, 0.2303], ["Ge", "1d", 0.5, 0.5, 0.9206], ["Si", "1a", 0, 0, 0.2964], ["Si", "1b", 0, 0.5, 0.7803], ["Si", "1c", 0.5, 0, 0.4304]], "relaxed_in": "r²SCAN", "starting_structure": "a calculated one, made by putting other elements into a structure from the Materials Project or the Crystallography Open Database and relaxing it with the learned potential PET-OMat"}, "values": {"band_gap_eV": 0.0}, "ground_state": {"method": "r²SCAN", "program": "dft", "energy_above_hull_meV_per_atom": 19, "band_gap_eV": 0.0, "magnetic_order": "none"}, "run_times": {"this_property": ["HSE06 single point with band energies (8 atoms, 108 k-points, bands at 6 k-points): 27 s on 16 vCPUs (AMD EPYC)."]}}